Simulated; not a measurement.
{"formula": "Sr(NO3)2", "space_group": "Pa-3", "property": "the elastic constants, and the bulk, shear and Young's moduli", "method": {"name": "small strains, starting from the crystal as relaxed in rev-vdW-DF2", "program": "VASP 6.6.1", "run_in": "rev-vdW-DF2", "as_run": ["VASP strained the relaxed crystal, in rev-vdW-DF2."], "in_general": "The cell is strained slightly along each independent direction, its atoms are relaxed, and the elastic constants are read from the stresses, in the ground state's own method and magnetic order. The moduli are Hill's means for a dense polycrystal at 0 K. They say how a perfect crystal gives at first, and nothing of when it yields or breaks. Our DFT code, VASP or ABINIT gives the forces and stresses, and our own scripts fit the constants to them. Outside our DFT code they also relax the atoms, and they correct VASP's stress for its cutoff."}, "notes": ["VASP strained the relaxed crystal, in rev-vdW-DF2."], "values": {"bulk_modulus_in_GPa": 36, "shear_modulus_in_GPa": 13, "Young's_modulus_in_GPa": 36}, "structure": {"cell": {"a": 7.769}, "sites": [["Sr", "4a", 0, 0, 0], ["N", "8c", 0.3434, 0.3434, 0.3434], ["O", "24d", 0.0242, 0.728, 0.7818]], "relaxed_in": "rev-vdW-DF2", "starting_structure": "a measured one from the Crystallography Open Database"}, "notes_on_the_results": {"notes": ["Elastic constants in GPa (atoms relaxed under strains of about 1%): C₁₁ = 46.2, C₁₂ = 30.3, C₄₄ = 19.1.", "A polycrystal, by Hill's mean: bulk modulus 35.6 GPa, shear modulus 13.4 GPa, Young's modulus 35.8 GPa, Poisson's ratio 0.33."]}, "run_times": {"this_calculation": ["The learned potential PET-OMat, finite-difference Hessian to precondition DFT's relaxation, 3 runs (36 atoms): 13 to 17 s each on 4 vCPUs (AMD EPYC), summing to 45 s.", "VASP, rev-vdW-DF2 relaxation in a fixed cell for the elastic constants, 3 runs (36 atoms, 54 k-points): from 3.5 min (2 steps) to 13 min (5 steps) on 32 vCPUs, summing to 27 min.", "Together these used 15 vCPU-hours."]}}